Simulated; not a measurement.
{"formula": "FeCo5Ni2", "space_group": "I4/mmm", "property": "magnetic moments under pressure", "method": {"name": "r²SCAN, from cells of slightly less and more volume with the shape and atoms relaxed, at 0 K", "program": "dft", "known_error": "In our tests of r²SCAN on three strongly magnetic metals, the net moment's fall with pressure was within 12% of the measured one in two of them, but three times too small in YFe₂, and in 29 crystals whose d ln m/d ln V was 1 or more, another meta-GGA found no magnetic order in half, and typically differed by a factor of two in the rest."}, "notes": ["The remaining notes are on the crystal's structure and ground state.", "r²SCAN puts the magnetic metals Cr, Fe and Co too low in energy beside many of their compounds, so one that has been made can seem unstable, most of all where that element is among its competing phases.", "r²SCAN can give a metal moments that are too large, or that the real one lacks, and can choose the wrong order."], "structure": {"cell": {"a": 3.485, "c": 14.289}, "sites": [["Fe", "2a", 0, 0, 0], ["Co", "2b", 0, 0, 0.5], ["Co", "8g", 0, 0.5, 0.1267], ["Ni", "4e", 0, 0, 0.2499]], "relaxed_in": "r²SCAN", "starting_structure": "a calculated one from the Alexandria database"}, "values": {"log_moment_slope_with_log_volume": 0.58, "hydrostatic_bulk_modulus_GPa": 202}, "ground_state": {"method": "r²SCAN", "program": "dft", "energy_above_hull_meV_per_atom": 79, "magnetic_order": "ferromagnetic"}, "notes_on_the_results": {"notes": ["With 2% less and more volume (steps of 0.02 in ln V), and the shape and atoms relaxed, in the same magnetic order, the pressure changes by +4.21 and −3.86 GPa, which is a bulk modulus of 202 GPa. Each 1% of volume changes a by 0.29% and c by 0.42%.", "The integral of the spin density's size, which is 1.91 μB per atom, changes by −1.24% when squeezed and by +1.09% when stretched, so d ln m/d ln V is 0.58. The net moment changes by −0.166 and +0.138 μB per formula unit."]}, "run_times": {"this_property": ["r²SCAN relaxation in a fixed cell, 7 runs (8 atoms, 1,125 k-points, spin-polarised): from 10 s to 33 s (both of those: 3 steps) on 16 vCPUs, summing to 2.4 min."]}}